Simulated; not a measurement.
{"series": "Pt in place of Si at the dislocations of Si", "what_changes": "the dislocation", "about": "These values are gathered from the members' own records, and the series may have further members that aren't given here. A pair of members is compared in the methods that have both. The methods disagree on it if two put it in opposite orders, each by more than any stated margin, and it's otherwise too close to tell if one is within that margin. Signs are counted likewise. A percentage is null where the mean size is within the margin. Agreement between methods doesn't show that they're right.", "quantities": [{"quantity": "the binding energy at the best place found, with the Fermi level at mid-gap unless a note says otherwise, in eV (positive for attraction)", "methods_and_checks": ["Plane-wave PAW DFT, on periodic arrays of dislocations 1 to 4 nm apart. r²SCAN relaxed the structures, and the other methods are single points. This kind of calculation missed its small check against measurements. In Si, r²SCAN binds neutral O 44% and neutral B 90% more strongly than measured, and neutral Au 53% more weakly, though measurements average over sites. A weaker check of sites, mostly against images of nitride alloys, passed with 9 of 10: in eight cases in GaN, AlN and diamond (four from one experiment) r²SCAN puts the solute on the observed side of the core, as its size alone would, and in GaN it picks the dislocation that gathers more Al, but not the one that gathers more Mg. Binding energies in other hosts, and the charge levels, are unchecked."], "members": [{"member": "30° Shockley partial", "r²SCAN": 1.05, "HSE06": 1.16, "dielectric-dependent r²SCAN hybrid": 1.1}, {"member": "90° Shockley partial (double period)", "r²SCAN": 1.09, "HSE06": 1.2, "dielectric-dependent r²SCAN hybrid": 1.15}, {"member": "90° Shockley partial (single period)", "r²SCAN": 1.54, "HSE06": 1.67, "dielectric-dependent r²SCAN hybrid": 1.61}, {"member": "Frank partial of interstitial type", "r²SCAN": 1.42, "HSE06": 1.49, "dielectric-dependent r²SCAN hybrid": 1.43}, {"member": "Frank partial of vacancy type", "r²SCAN": 1.6, "HSE06": 1.68, "dielectric-dependent r²SCAN hybrid": 1.63}, {"member": "perfect 60° dislocation (glide set)", "note": "In r²SCAN the clean cell would itself take up charge at that Fermi level, so the neutral line isn't the true reference there.", "r²SCAN": 1.65, "HSE06": 1.82, "dielectric-dependent r²SCAN hybrid": 1.75}, {"member": "perfect screw dislocation (glide set)", "r²SCAN": 1.51, "HSE06": 1.65, "dielectric-dependent r²SCAN hybrid": 1.58}], "agreement": {"margin": 0.03, "all methods": {"on_each_member's_sign": {"agree": 7, "disagree": 0}, "on_each_pair's_order": {"agree": 18, "disagree": 0, "too_close_to_tell": 3}}, "HSE06 against r²SCAN": {"on_each_member's_sign": {"agree": 7, "disagree": 0}, "on_each_pair's_order": {"agree": 18, "disagree": 0, "too_close_to_tell": 3}, "mean_difference": 0.116, "mean_absolute_difference_as_percent_of_the_mean_size": 8.2, "mean_absolute_difference_in_changes_between_members_as_percent_of_their_mean_size": 15.0}, "dielectric-dependent r²SCAN hybrid against r²SCAN": {"on_each_member's_sign": {"agree": 7, "disagree": 0}, "on_each_pair's_order": {"agree": 19, "disagree": 0, "too_close_to_tell": 2}, "mean_difference": 0.0557, "mean_absolute_difference_as_percent_of_the_mean_size": 4.0, "mean_absolute_difference_in_changes_between_members_as_percent_of_their_mean_size": 12.6}}}]}